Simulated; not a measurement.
{"formula": "NbCuAl", "space_group": "I4mm", "property": "Bader charges", "method": {"name": "r²SCAN, with Bader's analysis of the density", "program": "our DFT code", "known_error": "In our tests on over 100 crystals, our DFT code's and VASP's mean charges of an element differed by 0.01 e in the median, and by about 0.3 e at most, in perchlorates, where our DFT code's match a calculation with all the electrons."}, "notes": ["A Bader charge is not an oxidation state: in a salt it's usually smaller, and in an alloy it also counts how the atoms share the space.", "Our own script averages the atoms' charges, and gives any maximum of the density on a bond between two like atoms of a non-metal or metalloid to those atoms.", "Electrons between the atoms, as in an electride, count as an atom's unless the density has a maximum there."], "values": {"mean_charges_e": {"Nb": 0.42, "Cu": -1.2, "Al": 0.78}, "mean_basin_volumes_Å3": {"Nb": 16.7, "Cu": 16.5, "Al": 10.8}}, "structure": {"cell": {"a": 2.882, "c": 10.606}, "sites": [["Nb", "2a", 0, 0, 0], ["Cu", "2a", 0, 0, 0.324], ["Al", "2a", 0, 0, 0.6866]], "relaxed_in": "r²SCAN", "starting_structure": "a calculated one from the Alexandria database"}, "ground_state": {"method": "r²SCAN", "program": "our DFT code", "energy_above_hull_meV_per_atom": 106, "magnetic_order": "none"}, "notes_on_the_results": {"notes": ["The remaining notes are on the crystal's structure and ground state.", "The crystal lies 106 meV per atom above another structure of this formula, one from our own calculations in space group Cmcm."]}, "run_times": {"this_property": ["Our DFT code, r²SCAN single point with Bader charges (3 atoms, 6,561 k-points): 35 s on 4 vCPUs (Intel Xeon)."]}}